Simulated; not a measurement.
{"formula": "Ti3Rh2Au", "space_group": "P4/mmm", "property": "plasma frequency and Fermi velocity", "method": {"name": "r²SCAN", "program": "The DFT code and BoltzTraP2 26.3.1", "known_error": "In our tests on 28 metals, its plasma frequencies missed the measured ones by 13% in the median and were mostly too high, most of all in the magnets Fe and FeSn, at 1.7 and 2.6 times the measured."}, "notes": ["BoltzTraP2 interpolated the bands from 510 irreducible k-points. The sums over the Fermi surface are at 300 K, without spin–orbit coupling. The plasma frequency is Drude's, unscreened. All electrons are taken to have one mean free path λ, which isn't calculated. Correlations that make electrons heavier are left out.", "These are the figures of the magnetic order that is given, and can change much with that order.", "The remaining notes are on the crystal's structure and ground state.", "r²SCAN can give a metal moments that are too large, or that the real one lacks, and can choose the wrong order."], "values": {"plasma_frequency_eV": 3.98, "rms_fermi_velocity_1e5_m_per_s": 3.57, "resistivity_times_mean_free_path_1e-16_ohm_m2": 12.1, "lowest_plasma_frequency_eV": 3.39, "highest_plasma_frequency_eV": 4.25, "resistivity_times_mean_free_path_along_best_axis_1e-16_ohm_m2": 11.1, "resistivity_times_mean_free_path_along_worst_axis_1e-16_ohm_m2": 14.8, "spin_polarisation_of_current_percent": 4}, "structure": {"cell": {"a": 2.953, "c": 10.683}, "sites": [["Ti", "1a", 0, 0, 0], ["Ti", "2g", 0, 0, 0.3162], ["Rh", "2h", 0.5, 0.5, 0.149], ["Au", "1d", 0.5, 0.5, 0.5]], "relaxed_in": "r²SCAN", "starting_structure": "a calculated one from the Alexandria database"}, "ground_state": {"method": "r²SCAN", "program": "dft", "energy_above_hull_meV_per_atom": 32, "magnetic_order": "ferromagnetic"}, "notes_on_the_results": {"notes": ["The plasma frequency is 4.25 eV in the ab plane and 3.39 along c, with a root mean square of 3.98.", "The resistivity times λ is 11.1 × 10⁻¹⁶ Ω m² in the ab plane and 14.8 along c, with a harmonic mean of 12.1.", "The mean plasma frequency is 2.87 eV for the majority spin and 2.76 eV for the minority spin, which add in squares. In these sums the two spins have 0.37 and 0.37 states per eV and atom, with root-mean-square velocities of 3.64 and 3.49 × 10⁵ m/s. With one relaxation time, the current's spin polarisation is 4%, in favour of the majority spin."]}, "run_times": {"this_property": ["r²SCAN single point with band energies, 5 runs (6 atoms, 1,152 k-points, spin-polarised): from 14 s (bands at 84 k-points) to 22 s (bands at 320 k-points) on 16 vCPUs (AMD EPYC), summing to 93 s.", "BoltzTraP2, band interpolation and Boltzmann transport, 3 runs (6 atoms, 17 bands): from 7 s (84 irreducible k-points) to 9 s (510 irreducible k-points) on 4 vCPUs (AMD EPYC), summing to 24 s.", "Together these used 26 vCPU-minutes."]}}